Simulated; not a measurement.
{"formula": "Na3Np4O12", "space_group": "C2/c", "property": "magnetic ground state among collinear orders", "method": {"name": "r²SCAN", "program": "dft", "known_error": "On compounds of Ce, Yb and the actinides in our tests, it told rightly whether a magnet has a net moment or is an antiferromagnet in 29 of 41, and gave moments to 30 of 43 that have no magnetic order."}, "notes": ["The moments are spins alone, and a site's is that within a sphere whose radius is about 0.4 of its atom's shortest bond.", "A label such as Np3 counts that element's sites, in the structure's order.", "The values with spin–orbit coupling rest on a further run, with no atom moved and the spins started along c. All the others leave it out. A small change in an actinide's spin doesn't show that the coupling matters little.", "A partly filled 5f shell has several states in r²SCAN, and a calculation can end in one that is up to 0.1 eV per atom above the lowest, with another gap and another ranking of the magnetic orders. An order of the 5f electrons can distort a crystal far more here than it really does: in our tests it strained a cubic one by 3.5%.", "The moments on neptunium are the spins alone, without the orbital moment, which opposes the spin and is usually as large or larger. The real moments on neptunium, and their order, may be quite different, or they may vanish.", "The fillings of the 5f orbitals in these states weren't compared, so some of the difference between them may not be a coupling of the spins.", "r²SCAN puts the filled 5f levels of neptunium too high and the empty ones too low, so the real gap may be much wider than r²SCAN's, as it was by 1.5 to 2 eV in our tests of three dioxides.", "With spin–orbit coupling a gap in r²SCAN is usually too narrow, so it needn't be nearer the real one than the gap without."], "caution": "Some of these results are doubtful; see the notes after them.", "structure": {"cell": {"a": 11.782, "b": 8.281, "c": 11.572, "beta": 90.45}, "sites": [["Na", "4c", 0.25, 0.25, 0], ["Na", "4d", 0.25, 0.25, 0.5], ["Na", "4e", 0, 0.2473, 0.25], ["Np", "4a", 0, 0, 0], ["Np", "4b", 0, 0.5, 0], ["Np", "8f", 0.2483, 0.0039, 0.7506], ["O", "8f", 0.0474, 0.2332, 0.9983], ["O", "8f", 0.0909, 0.4502, 0.3651], ["O", "8f", 0.0923, 0.0474, 0.3623], ["O", "8f", 0.1558, 0.0501, 0.6073], ["O", "8f", 0.1594, 0.461, 0.606], ["O", "8f", 0.2423, 0.246, 0.2094]], "relaxed_in": "r²SCAN", "starting_structure": "a calculated one from the Alexandria database"}, "values": {"magnetic_order": "antiferromagnetic", "kind_of_order_is_decided_in_this_method": true, "net_moment_μB_per_formula_unit": 0.0, "site_moments_μB": {"Np3": [1.72, -1.72], "Np1": [0.91, -0.91], "Np2": [1.65, -1.65], "O1": [0.03, -0.03], "O3": [0.04, -0.04], "O2": [0.08, -0.08], "O4": [0.07, -0.07], "O5": [0.07, -0.07]}, "with_spin_orbit": {"sizes_of_spin_moments_μB": {"Np": {"from": 0.84, "to": 1.59}}}, "without_it_on_the_same_k_points": {"sizes_of_spin_moments_μB": {"Np": {"from": 0.91, "to": 1.72}}}, "list_of_orders_from_another_structure_or_filling": [{"order": "parallel spins", "energy_meV_per_magnetic_atom": 0}, {"order": "spins opposed in 1/3 of the Np–Np pairs at 4.11 Å and 2/3 at 5.81 Å", "energy_meV_per_magnetic_atom": 11.1}, {"order": "spins opposed in 1/3 of the Np–Np pairs at 4.11 Å and half at 5.81 Å", "energy_meV_per_magnetic_atom": 19.3}, {"order": "spins opposed in all of the Np–Np pairs at 4.11 Å and none at 5.81 Å", "energy_meV_per_magnetic_atom": 71}, {"order": "the ground state's order (spins opposed in 2/3 of the Np–Np pairs at 4.11 Å and 2/3 at 5.81 Å)", "energy_meV_per_magnetic_atom": 135}]}, "ground_state": {"method": "r²SCAN", "program": "dft", "energy_above_hull_meV_per_atom": 55}, "notes_on_the_results": {"notes": ["By their coarse meshes of k-points, the list's energies can be several meV off.", "The runs in the list of orders had another structure, spin state or filling of the orbitals than the ground state, so their energies don't measure the coupling of its spins.", "The crystal's relaxation began in space group Im-3 with 19 atoms in the primitive cell, and didn't keep that symmetry.", "Spins are parallel out to 4.10 Å, and opposed in all of the Np1–Np3 pairs at 4.13 Å and in all of the Np1–Np2 pairs at 4.14 Å. The spins form alternating (1 1 −1) layers, 2.9 Å apart. The pairs that O bridges at over 140° are Np–O–Np at 4.10 Å (149°), all parallel; Np–O–Np at 4.13 Å (150 to 154°), 3/4 opposed; and Np–O–Np at 4.16 Å (151°), all opposed.", "This is the lowest state found from seven collinear starts. The list's distances and energies, per Np, are from rougher runs with fewer k-points, on the structure to which parallel spins first relaxed. With the two compared states relaxed and with the full k-points, this state lies 32 meV per Np below parallel spins. The list leaves out the state without moments, which lies at +598.", "This order ends lower than in the list, after a relaxation that strains the crystal by up to 1.5% and shifts atoms by up to 0.20 Å.", "Parallel spins gain 99 meV per Np by a distortion that changes the crystal's symmetry, to which an opposed order led, and the comparison allows for that. Much of that gain may come from another filling of the f orbitals, and not from the atoms' moves.", "The ground state's band edges weren't searched for again with spin–orbit coupling, so its gap with that may be too wide."]}}